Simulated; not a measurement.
{"formula": "CeAuIn", "space_group": "P-62m", "property": "orbital make-up of the electronic states", "method": {"name": "r²SCAN, with Löwdin's projections of the states", "program": "our DFT code", "known_error": "In our tests on 61 crystals, our DFT code and VASP agreed within 0.05 eV on a centre and 1 point on a share nine times in ten, but another choice of orbitals often changes a share by 10 to 60% of itself, and typically moves a centre by 0.1 eV, or by 0.3 for an early metal's d and 0.7 for a metal's p."}, "notes": ["Our DFT code projects the states on free atoms' orbitals, made orthogonal by Löwdin's method, and our own script averages over energy, so counts and shares are approximate.", "A shell's centre is the mean energy of the middle 80% of its filled states, over all its element's atoms, and its marks are the means around their 10% and 90% points. Its count includes its share of the bonds, so a formally empty shell has one too.", "Energies are from the Fermi level, and states are counted down to −12 eV, or −17 for Ce 5d, In 5s and In 5p. A shell may have gaps between its marks, so its centre is a mean and needn't be a level. Weight in a distant band can pull a mark far out, and the centre too.", "Densities of states are of both spins, and are converged to about 5%, except beside narrow peaks and in dips. Those at the Fermi level are averaged over about 0.1 eV, so beside a steep edge they take in its tail.", "The rest of the states lies in shells that aren't named, such as most elements' outer s, or in no orbital, as between the atoms. Most metals' empty p shells aren't projected on, so their neighbours' counts and shares take in part of that weight.", "The d shell of Ce is wide enough to take in part of the neighbours' states, so its weight in the filled states and at the Fermi level can be too high.", "These states are calculated without spin–orbit coupling, which would split Au 5d, Ce 4f and In 5p.", "The remaining notes are on the crystal's structure and ground state.", "r²SCAN leaves the 4f electron of trivalent Ce at the Fermi level, which can make an insulator a metal. A partly filled 4f shell has several states in r²SCAN, and a calculation can end in one that is up to 0.1 eV per atom above the lowest.", "r²SCAN can give a metal moments that are too large, or that the real one lacks, and can choose the wrong order."], "caution": "The crystal's structure or ground state is in some doubt; see the notes after the results.", "structure": {"cell": {"a": 7.766, "c": 4.269}, "sites": [["Ce", "3f", 0.4146, 0, 0], ["Au", "1a", 0, 0, 0], ["Au", "2d", "1/3", "2/3", 0.5], ["In", "3g", 0.7523, 0, 0.5]], "relaxed_in": "r²SCAN", "starting_structure": "a measured one from the Crystallography Open Database"}, "values": {"filled_shells": {"Ce 5d": {"electrons_per_atom": 2.1, "centre_eV": -2.45, "lower_mark_eV": -6.0, "upper_mark_eV": -0.3}, "Ce 4f": {"electrons_per_atom": 1.2, "centre_eV": -0.36, "lower_mark_eV": -1.4, "upper_mark_eV": -0.2}, "Au 5d": {"electrons_per_atom": 9.5, "centre_eV": -5.14, "lower_mark_eV": -5.7, "upper_mark_eV": -4.5}, "In 5s": {"electrons_per_atom": 1.2, "centre_eV": -5.65, "lower_mark_eV": -8.0, "upper_mark_eV": -2.3}, "In 5p": {"electrons_per_atom": 2.2, "centre_eV": -2.44, "lower_mark_eV": -6.0, "upper_mark_eV": -0.4}}, "states_at_the_fermi_level_per_eV_per_atom": 0.49, "mean_states_per_eV_per_atom_in_ranges_from_the_fermi_level": {"−1.5 to 0 eV": 0.81, "−0.3 to 0 eV": 1.03, "0 to 0.3 eV": 0.49, "0 to 1.5 eV": 1.76}, "shares_at_the_fermi_level_percent": {"Ce 5d": 41, "In 5p": 23, "Ce 4f": 18, "Au 5d": 3, "In 5s": 1, "the rest": 14}, "states_at_the_fermi_level_per_eV_per_atom_of_its_element": {"Ce 5d": 0.6, "Ce 4f": 0.27, "Au 5d": 0.045, "In 5s": 0.019, "In 5p": 0.34}}, "ground_state": {"method": "r²SCAN", "program": "our DFT code", "energy_above_hull_meV_per_atom": 0, "magnetic_order": "ferromagnetic", "kind_of_order_is_decided_in_this_method": false}, "notes_on_the_results": {"notes": ["Within 1.5 eV of the Fermi level the density of states, per eV and atom and averaged over about 0.1 eV, is highest (5.52) at the upper end of that range. Within 1.5 eV of the Fermi level it is lowest (0.40) at the lower end of that range.", "The remaining notes are on the crystal's structure and ground state.", "One compound that might be among its lowest competing phases, Ce₂Au₃In₅ (space group Pnma, with 80 atoms in its primitive cell), went uncalculated, so the energy above the hull may be too low.", "The magnetic order is undecided, since the lowest states are too close to rank with confidence.", "The magnetic order is in doubt, since the runs that ranked the orders may have filled the orbitals differently."]}, "run_times": {"this_property": ["Our DFT code, r²SCAN single point with density of states, 2 runs (9 atoms, 1,500-point k-mesh for the density of states, spin-polarised): 79 s (288 k-points) and 1.8 min (832 k-points) on 16 vCPUs (AMD EPYC)."]}}